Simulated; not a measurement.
{"series": "one dangling bond's passivants (at H134, a dangling bond on N, backed by two Si) in a stack of Si₃N₄ on Si(001), by the passivant", "what_changes": "the passivant", "about": "These values are gathered from the members' own records, and the series may have further members that aren't given here. A pair of members is compared in the methods that have both. The methods disagree on it if two put it in opposite orders, each by more than any stated margin, and it's otherwise too close to tell if one is within that margin. Signs are counted likewise. A percentage is null where the mean size is within the margin. Agreement between methods doesn't show that they're right.", "quantities": [{"quantity": "the binding energy against the free atoms or radicals, in eV, with the Fermi level at mid-gap in Si", "methods_and_checks": ["Plane-wave PAW DFT, with waves that fade out about a cutoff of 510 eV and end at 561, the one k-point (¼, ¼, ¼) and 0.01 eV of Gaussian smearing. The meta-GGA r²SCAN and the screened hybrid HSE06 each relaxed all the atoms, at a fixed lattice. The learned potential PET-MAD proposed the forms. Each defect is in its lowest held charge, and a group such as OH is whole unless a note says otherwise. A layer's band edges are calculated apart, in the same functional on a k-mesh, and lined up by the potential at its inner atoms. They are the bulk material's, and lack a thin layer's confinement, though a monolayer's are those of the lone sheet. A crystal's have r²SCAN's shift from spin–orbit coupling, which nothing else has, and a glass's lie in the tails of its bands. Against 10 measured activation energies of H₂'s reaction with dangling bonds and of the H's loss, with zero-point terms, HSE06 was 0.35 eV off on average (16% of their size). That missed our marks, but beat predicting no change between like cases. The others' mean misses were: HISS 0.36 eV (17%), r²SCAN 0.39 eV (18%). At the Si and Ge of a channel, its barriers counted from H₂ in the gas were on average 0.33 eV too low (21%), and its energies to free an H atom 0.48 eV too high (18%). Some of the measured barriers count from H₂ dissolved in the oxide, which could move that first error by 0.1 eV (6%) either way. Those are all in Si, SiGe, SiC or SiO₂, and no other material's, passivant's or step's energy was checked. r²SCAN's anharmonic X–H stretches were on average 2.6% from 12 measured ones, some of them on free surfaces. That failed our check, as it did no better between like cases than predicting no change. Against 10 measured levels of dangling bonds at Si and SiC under SiO₂, HSE06 was 0.58 eV off on average (28% of the gap). That failed our check, as it did no better between like cases than predicting no change. On Si its +1/0 levels were on average 0.31 eV too low (28%), and its 0/−1 levels 0.13 eV too high (12%). On SiC those of a C adatom over a second-layer C, which may not be the measured centre, were 2.01 eV too high (62%). Against 46 measured levels of main-group defects in bulk crystals, placed in the middle of such stacks' channels, HSE06 gave a value for 43, and was 0.13 eV off on average (7% of the gap). That missed our marks, but beat predicting no change between like cases. Against 24 measured levels of transition metals placed likewise, HSE06 was 0.18 eV off on average (13% of the gap). That passed our check. Against 9 measured levels in insulators, which are less surely assigned, HSE06 gave a value for 7, and was 0.54 eV off on average (8% of the insulator's calculated gap), mostly too low. That missed our marks, but beat predicting no change between like cases. Against 36 measured valence offsets at insulators, HSE06 was 0.73 eV off on average (36% of their size), mostly too low. That missed our marks, but beat predicting no change between like cases. HSE06's isotropic hyperfine couplings were a median of 22% from 9 measured ones. That missed our marks, but beat predicting no change between like cases. For Si₃N₄ on Si(001), the HSE06 barrier for holes from Si into amorphous Si₃N₄, as a mean over its interfaces, is 0.43 eV (23%) under the median of 5 laboratories' measurements. For Si₃N₄ on Si(001), the HSE06 barrier for electrons from the valence edge of Si into amorphous Si₃N₄, as a mean over its interfaces, is 0.20 eV (6%) under one laboratory's measurement. At the nitride's K centre (a dangling bond on Si with three N behind it), HSE06 had the neutral's spin on that Si, as measured, at 6 of 6 sites, and the measured negative U at 2 of 6 sites (with no value at 1). The mean of its two levels was 1.22 eV too low (27% of the gap). This is no independent check. "], "members": [{"member": "F", "note": "The stack was built round an H atom at this site, so a larger passivant may have less room than one that was there as the insulator grew. Bare: In HSE06's charge +1 and 0 every held start rebonded, so that the defect left the site at which it was made, or spread into the glass. A level to a charge that stayed includes that rearrangement, which needn't be undone when the carrier returns. Bare: In HSE06's charge −1 one of the stack's own H atoms has left its bond (N141–H142), which makes another defect. Its energy and levels include that reaction.", "HSE06": 0.63, "HISS": 0.51, "r²SCAN": 0.69}, {"member": "H", "note": "Bare: In HSE06's charge +1 and 0 every held start rebonded, so that the defect left the site at which it was made, or spread into the glass. A level to a charge that stayed includes that rearrangement, which needn't be undone when the carrier returns. Bare: In HSE06's charge −1 one of the stack's own H atoms has left its bond (N141–H142), which makes another defect. Its energy and levels include that reaction.", "HSE06": 3.31, "HISS": 3.32, "r²SCAN": 3.22}], "agreement": {"margin": 0.05, "all methods": {"on_each_member's_sign": {"agree": 2, "disagree": 0}, "on_each_pair's_order": {"agree": 1, "disagree": 0}}, "HISS against HSE06": {"on_each_member's_sign": {"agree": 2, "disagree": 0}, "on_each_pair's_order": {"agree": 1, "disagree": 0}, "mean_difference": -0.055, "mean_absolute_difference_as_percent_of_the_mean_size": 3.3, "mean_absolute_difference_in_changes_between_members_as_percent_of_their_mean_size": 4.9}, "r²SCAN against HSE06": {"on_each_member's_sign": {"agree": 2, "disagree": 0}, "on_each_pair's_order": {"agree": 1, "disagree": 0}, "mean_difference": -0.015, "mean_absolute_difference_as_percent_of_the_mean_size": 3.8, "mean_absolute_difference_in_changes_between_members_as_percent_of_their_mean_size": 5.6}}}, {"quantity": "the energy that passivation takes up, in eV, with atoms exchanged with their elements and the Fermi level at mid-gap in Si", "methods_and_checks": ["Plane-wave PAW DFT, with waves that fade out about a cutoff of 510 eV and end at 561, the one k-point (¼, ¼, ¼) and 0.01 eV of Gaussian smearing. The meta-GGA r²SCAN and the screened hybrid HSE06 each relaxed all the atoms, at a fixed lattice. The learned potential PET-MAD proposed the forms. Each defect is in its lowest held charge, and a group such as OH is whole unless a note says otherwise. A layer's band edges are calculated apart, in the same functional on a k-mesh, and lined up by the potential at its inner atoms. They are the bulk material's, and lack a thin layer's confinement, though a monolayer's are those of the lone sheet. A crystal's have r²SCAN's shift from spin–orbit coupling, which nothing else has, and a glass's lie in the tails of its bands. Against 10 measured activation energies of H₂'s reaction with dangling bonds and of the H's loss, with zero-point terms, HSE06 was 0.35 eV off on average (16% of their size). That missed our marks, but beat predicting no change between like cases. The others' mean misses were: HISS 0.36 eV (17%), r²SCAN 0.39 eV (18%). At the Si and Ge of a channel, its barriers counted from H₂ in the gas were on average 0.33 eV too low (21%), and its energies to free an H atom 0.48 eV too high (18%). Some of the measured barriers count from H₂ dissolved in the oxide, which could move that first error by 0.1 eV (6%) either way. Those are all in Si, SiGe, SiC or SiO₂, and no other material's, passivant's or step's energy was checked. r²SCAN's anharmonic X–H stretches were on average 2.6% from 12 measured ones, some of them on free surfaces. That failed our check, as it did no better between like cases than predicting no change. Against 10 measured levels of dangling bonds at Si and SiC under SiO₂, HSE06 was 0.58 eV off on average (28% of the gap). That failed our check, as it did no better between like cases than predicting no change. On Si its +1/0 levels were on average 0.31 eV too low (28%), and its 0/−1 levels 0.13 eV too high (12%). On SiC those of a C adatom over a second-layer C, which may not be the measured centre, were 2.01 eV too high (62%). Against 46 measured levels of main-group defects in bulk crystals, placed in the middle of such stacks' channels, HSE06 gave a value for 43, and was 0.13 eV off on average (7% of the gap). That missed our marks, but beat predicting no change between like cases. Against 24 measured levels of transition metals placed likewise, HSE06 was 0.18 eV off on average (13% of the gap). That passed our check. Against 9 measured levels in insulators, which are less surely assigned, HSE06 gave a value for 7, and was 0.54 eV off on average (8% of the insulator's calculated gap), mostly too low. That missed our marks, but beat predicting no change between like cases. Against 36 measured valence offsets at insulators, HSE06 was 0.73 eV off on average (36% of their size), mostly too low. That missed our marks, but beat predicting no change between like cases. HSE06's isotropic hyperfine couplings were a median of 22% from 9 measured ones. That missed our marks, but beat predicting no change between like cases. For Si₃N₄ on Si(001), the HSE06 barrier for holes from Si into amorphous Si₃N₄, as a mean over its interfaces, is 0.43 eV (23%) under the median of 5 laboratories' measurements. For Si₃N₄ on Si(001), the HSE06 barrier for electrons from the valence edge of Si into amorphous Si₃N₄, as a mean over its interfaces, is 0.20 eV (6%) under one laboratory's measurement. At the nitride's K centre (a dangling bond on Si with three N behind it), HSE06 had the neutral's spin on that Si, as measured, at 6 of 6 sites, and the measured negative U at 2 of 6 sites (with no value at 1). The mean of its two levels was 1.22 eV too low (27% of the gap). This is no independent check. "], "members": [{"member": "F", "note": "The stack was built round an H atom at this site, so a larger passivant may have less room than one that was there as the insulator grew. Bare: In HSE06's charge +1 and 0 every held start rebonded, so that the defect left the site at which it was made, or spread into the glass. A level to a charge that stayed includes that rearrangement, which needn't be undone when the carrier returns. Bare: In HSE06's charge −1 one of the stack's own H atoms has left its bond (N141–H142), which makes another defect. Its energy and levels include that reaction.", "HSE06": 0.15, "HISS": 0.14, "r²SCAN": 0.16}, {"member": "H", "note": "Bare: In HSE06's charge +1 and 0 every held start rebonded, so that the defect left the site at which it was made, or spread into the glass. A level to a charge that stayed includes that rearrangement, which needn't be undone when the carrier returns. Bare: In HSE06's charge −1 one of the stack's own H atoms has left its bond (N141–H142), which makes another defect. Its energy and levels include that reaction.", "HSE06": -1.05, "HISS": -1.06, "r²SCAN": -0.88}, {"member": "O in place of the N", "note": "Bare: In HSE06's charge +1 and 0 every held start rebonded, so that the defect left the site at which it was made, or spread into the glass. A level to a charge that stayed includes that rearrangement, which needn't be undone when the carrier returns. Bare: In HSE06's charge −1 one of the stack's own H atoms has left its bond (N141–H142), which makes another defect. Its energy and levels include that reaction.", "HSE06": -3.65, "HISS": -3.74, "r²SCAN": -3.52}, {"member": "S in place of the N", "note": "Bare: In HSE06's charge +1 and 0 every held start rebonded, so that the defect left the site at which it was made, or spread into the glass. A level to a charge that stayed includes that rearrangement, which needn't be undone when the carrier returns. Bare: In HSE06's charge −1 one of the stack's own H atoms has left its bond (N141–H142), which makes another defect. Its energy and levels include that reaction. With the passivant: In HSE06's charge +2 and +1 every held start rebonded, so that the defect left the site at which it was made, or spread into the glass. A level to a charge that stayed includes that rearrangement, which needn't be undone when the carrier returns.", "HSE06": 0.62, "HISS": 0.75, "r²SCAN": 0.86}], "agreement": {"margin": 0.05, "all methods": {"on_each_member's_sign": {"agree": 4, "disagree": 0}, "on_each_pair's_order": {"agree": 6, "disagree": 0}}, "HISS against HSE06": {"on_each_member's_sign": {"agree": 4, "disagree": 0}, "on_each_pair's_order": {"agree": 6, "disagree": 0}, "mean_difference": 0.005, "mean_absolute_difference_as_percent_of_the_mean_size": 4.4, "mean_absolute_difference_in_changes_between_members_as_percent_of_their_mean_size": 4.7}, "r²SCAN against HSE06": {"on_each_member's_sign": {"agree": 4, "disagree": 0}, "on_each_pair's_order": {"agree": 6, "disagree": 0}, "mean_difference": 0.137, "mean_absolute_difference_as_percent_of_the_mean_size": 10.1, "mean_absolute_difference_in_changes_between_members_as_percent_of_their_mean_size": 5.2}}}]}